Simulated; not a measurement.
{"material": "amorphous Li₃₅Si₃₀B₂₇Al₈ oxide", "nominal_atomic_percent": {"Al": 3.48, "B": 11.74, "Li": 15.22, "O": 56.52, "Si": 13.04}, "how_its_cells_were_made": "The learned potential PET-MAD-S 1.6 cooled 6 melts of about 100 atoms (starting temperature 3800 to 4200 K) at 110 to 120 K/ps, with its pressure corrected to DFT's, to 45% of their starting temperature, and then to 300 K in a few ps. VASP, in r²SCAN+rVV10 without spin, then relaxed each glass's atoms and volume at 0 K. Springs kept the hot anions from pairing. So fast a quench leaves more disorder than a real glass has, and the composition may really crystallise or unmix.", "cell": "Number 4 of 6. One cell's values scatter about the glass's.", "atoms_in_the_cell": {"Al": 4, "B": 12, "Li": 16, "O": 58, "Si": 13}, "structure": {"method": "A learned potential's quench, last relaxed in r²SCAN+rVV10 by our DFT code.", "cubic_cell_side_angstrom": 10.633, "positions_angstrom": {"Al": [[2.79, 2.24, 4.25], [1.73, 2.13, 9.51], [5.31, 8.56, 4.73], [4.04, 6.2, 7.69]], "B": [[7.9, 7.18, 5.25], [0.17, 0.93, 4.88], [10.03, 2.98, 3.84], [3.0, 4.82, 5.46], [4.08, 1.22, 8.17], [6.28, 4.1, 4.28], [1.98, 8.16, 7.29], [2.56, 0.16, 0.84], [4.41, 10.04, 9.83], [10.48, 4.49, 2.84], [1.91, 8.71, 2.1], [8.53, 7.14, 2.92]], "Li": [[0.22, 10.53, 7.56], [1.37, 9.66, 4.82], [7.15, 7.77, 7.3], [9.9, 5.53, 8.49], [8.51, 0.82, 5.48], [0.44, 6.62, 0.75], [0.67, 1.17, 2.05], [4.63, 3.54, 9.66], [1.57, 4.04, 1.47], [0.8, 4.52, 6.42], [4.43, 9.3, 1.83], [10.47, 8.52, 9.3], [5.83, 3.49, 7.03], [8.59, 4.76, 5.66], [8.29, 0.47, 0.99], [9.93, 8.47, 6.75]], "O": [[1.7, 1.01, 0.24], [1.7, 3.72, 10.23], [9.18, 9.61, 8.33], [9.81, 0.13, 2.13], [6.56, 0.71, 5.12], [2.24, 10.18, 2.03], [2.83, 3.1, 2.69], [6.81, 8.01, 5.39], [4.12, 7.43, 4.3], [2.07, 6.26, 10.49], [5.16, 3.4, 1.39], [7.75, 0.9, 9.7], [7.23, 7.31, 9.96], [0.65, 8.52, 1.37], [9.77, 6.78, 10.01], [7.64, 2.77, 0.76], [9.25, 8.3, 3.09], [1.44, 1.11, 4.38], [0.34, 5.41, 2.11], [6.31, 3.12, 9.01], [4.73, 9.66, 5.96], [7.12, 3.68, 3.2], [0.46, 1.83, 8.32], [9.79, 3.82, 6.86], [10.58, 3.02, 2.56], [0.97, 8.83, 7.86], [10.42, 10.5, 5.59], [5.5, 9.67, 3.33], [6.43, 1.27, 2.46], [3.64, 4.98, 8.92], [9.88, 4.33, 4.12], [2.18, 5.75, 4.76], [8.7, 6.96, 6.3], [1.97, 8.15, 5.87], [4.93, 4.32, 3.85], [4.15, 10.54, 8.6], [8.27, 6.63, 1.66], [3.46, 5.4, 1.87], [1.75, 8.27, 3.47], [8.84, 8.94, 0.59], [4.0, 5.25, 6.26], [8.04, 6.52, 4.01], [5.32, 9.05, 9.99], [8.7, 1.41, 7.35], [3.05, 8.03, 1.47], [6.8, 10.27, 7.52], [9.81, 1.92, 4.62], [9.01, 3.19, 9.26], [2.55, 3.52, 5.42], [2.98, 7.53, 7.93], [4.79, 6.67, 0.1], [3.85, 10.52, 0.37], [5.56, 6.98, 8.15], [6.72, 4.17, 5.51], [1.09, 5.29, 8.13], [4.89, 1.49, 7.07], [4.27, 1.34, 4.07], [3.32, 2.14, 8.76]], "Si": [[9.72, 2.64, 7.88], [5.67, 7.49, 9.67], [5.63, 0.6, 3.73], [2.55, 7.34, 4.57], [5.69, 0.18, 6.46], [3.35, 6.6, 0.81], [7.58, 2.58, 9.76], [2.07, 5.05, 9.33], [4.11, 4.06, 2.48], [8.55, 7.35, 0.21], [6.59, 2.82, 1.96], [8.14, 0.15, 8.29], [9.86, 9.21, 1.87]]}}, "density": {"method": "The volume that VASP's r²SCAN+rVV10 gave after the learned potential's quench.", "known_error": "It was 4% from the measured density (root mean square) in 45 oxide glasses and dense films.", "g_per_cm3": 2.27}, "thermal_conductivity": {"method": "Calculated by the harmonic theory of Allen and Feldman, in r²SCAN+rVV10 without spin, by our plane-wave PAW DFT code. That relaxed the cell's atoms again at its volume, to 0.003 eV/Å, and found its force constants by perturbation theory, at 500 eV and Γ. They were interpolated to 4×4×4 wavevectors, with the long-ranged forces of the Born charges. A mode's diffusivity sums its couplings to the others by the heat flux, and we gave that sum's delta function a Gaussian's standard deviation of 1.5 meV, which is four spacings of the lower half of the modes. The modes have Bose–Einstein statistics, and the structure is frozen at every temperature. Anharmonicity, the long free paths of sound waves, any electrons' heat and a film's interfaces are left out.", "known_error": "It usually reads low, and it failed its check on films. For about 55 bulk oxide glasses at room temperature, it gave a median 0.8 of the measured value, and 0.65 to 1.1 for eight in ten. About a quarter of those were measured as diffusivities, which we multiplied by our own heat capacities. For 19 oxide and nitride films the median was 0.8 too, but that range was 0.5 to 1.6, and it predicted the changes between one laboratory's films no better than assuming none. In–Zn and In–Ga–Zn oxides read 0.45 to 0.75, and no oxide of Hf or Zr could be checked. Other temperatures are nearly unchecked, and the cold values can be much lower still, as Si₃N₄'s was at 100 K.", "cautions": ["Some of these results are doubtful; see the notes after them."], "at_300_k_w_per_m_k": 0.845, "along_x_y_and_z_at_300_k_w_per_m_k": [0.866, 0.756, 0.912], "by_temperature_w_per_m_k": {"100 K": 0.424, "150 K": 0.586, "200 K": 0.701, "250 K": 0.784, "300 K": 0.845, "400 K": 0.927, "500 K": 0.977, "600 K": 1.01}, "notes_on_the_results": {"cautions": ["In this cell, some interpolated modes away from Γ are imaginary, and are left out."]}}, "dielectric_response": {"method": "Perturbation theory in r²SCAN+rVV10 by our DFT code, on a shifted 2×2×2 mesh, with the ions' part from the harmonic modes at Γ. One soft mode can dominate that part in a cell.", "known_error": "These weren't themselves checked against measurements. In 356 oxide cells both constants were a median 2% above those of a method in VASP, whose static constant erred by about 25% against measured oxides. That one was 1.6 to 1.8 times too high for five of nine films with much La or Zr, and only 0.4 to 0.6 of the four highest measured constants, those of Nb₂O₅, SrTa₂O₆, LaLuO₃ and a bismuth borate.", "electronic_dielectric_constant": 2.35, "static_dielectric_constant": 7.07, "mean_born_charges_e": {"Al": 2.65, "B": 2.11, "Li": 1.07, "O": -1.6, "Si": 3.05}}, "run_times": ["r²SCAN+rVV10 relaxation, perturbation theory with a field and Allen–Feldman sums in our DFT code (103 atoms): 274 s on 16 vCPUs (AMD EPYC)."]}